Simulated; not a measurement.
{"formula": "Rh6Zn5As", "space_group": "Immm", "property": "relaxed structure and formation energy", "method": {"name": "r²SCAN", "program": "dft", "known_error": "On alloys and other crystals with few anions or none in our tests, it missed measured formation enthalpies by 0.05 eV per atom and volumes by 1.5% on average. Its competing phases and elements may have used any of our builds. Put on one zero, their energies agreed within 0.13 meV per atom in nine of ten, but about one magnetic run in fifty ended in another state."}, "notes": ["A learned potential took the relaxation's first steps, and DFT finished it. No distortion of lower symmetry was looked for, except any that an order of spins or orbitals brings, so the crystal may be unstable against one.", "The hull is built from a list of measured and predicted phases of these elements, in the same method. Most of those were relaxed by a learned potential and then loosely by DFT, which in a few left the potential's cell as it was.", "In our tests the cohesive energies of 22 transition metals missed by 0.4 eV per atom on average, and a compound carries its elements' errors in proportion.", "The states at the Fermi level are averaged over about 0.1 eV.", "A label such as Rh1 counts that element's sites, in the structure's order.", "The formation energy is relative to fcc Rh, hcp Zn and black As (not its usual form).", "Our list of phases has no other structure of this formula, so none was compared."], "values": {"formation_energy_eV_per_atom": -0.507, "energy_above_hull_meV_per_atom": 0, "cohesive_energy_eV_per_atom": 4.08, "band_gap_eV": 0.0, "states_at_fermi_level_per_eV_per_atom": 0.29, "unenhanced_sommerfeld_coefficient_mJ_per_K2_per_mol_of_atoms": 0.69, "density_g_per_cm3": 10.55, "volume_Å3_per_atom": 13.37, "magnetic_order": "none", "dimensions_of_bonding": 3, "is_polar": false, "nearest_neighbours_Å": {"Rh–As": 2.5, "Rh–Zn": 2.55}, "neighbours": {"Rh1": "2 As at 2.55 Å, 6 Zn (2 at 2.62, 2 at 2.64 and 2 at 2.67 Å) and 5 Rh (1 at 2.85 and 4 at 2.93 Å)", "Rh2": "1 As at 2.50 Å, 7 Zn at 2.55 to 2.63 Å and 6 Rh at 2.91 to 3.10 Å", "Zn1": "8 Rh (4 at 2.56 and 4 at 2.64 Å), 4 Zn at 2.98 Å and 2 As at 3.00 Å", "Zn2": "8 Rh (6 at 2.62 and 2 at 2.63 Å) and 6 Zn (2 at 2.89, 2 at 2.98 and 2 at 3.01 Å)", "Zn3": "8 Rh (2 at 2.55, 4 at 2.57 and 2 at 2.67 Å) and 4 Zn (2 at 2.89 and 2 at 3.01 Å)", "As": "8 Rh (4 at 2.50 and 4 at 2.55 Å) and 2 Zn at 3.00 Å [AsRh₈ cube]"}, "lowest_mixture_of_other_formulas": [{"formula": "Rh3Zn4", "space_group": "R-3", "share_of_atoms": 0.583, "formation_energy_eV_per_atom": -0.451, "structure_is_from": "Alexandria"}, {"formula": "Rh2As", "space_group": "Fm-3m", "share_of_atoms": 0.25, "formation_energy_eV_per_atom": -0.525, "structure_is_from": "the Materials Project"}, {"formula": "RhZn", "space_group": "Pm-3m", "share_of_atoms": 0.167, "formation_energy_eV_per_atom": -0.436, "structure_is_from": "the Materials Project"}], "energy_above_that_mixture_meV_per_atom": -41}, "structure": {"cell": {"a": 4.223, "b": 6.005, "c": 12.654}, "sites": [["Rh", "4g", 0, 0.2628, 0], ["Rh", "8l", 0, 0.2422, 0.3392], ["Zn", "2b", 0, 0.5, 0.5], ["Zn", "4i", 0, 0, 0.1656], ["Zn", "4j", 0.5, 0, 0.3213], ["As", "2c", 0.5, 0.5, 0]], "relaxed_in": "r²SCAN", "before_relaxation": {"source": "a calculated one from the Alexandria database", "space_group": "Immm", "cell": {"a": 4.273, "b": 6.08, "c": 12.799}, "sites": [["Rh", "4g", 0, 0.2635, 0], ["Rh", "8l", 0, 0.2418, 0.3395], ["Zn", "2b", 0, 0.5, 0.5], ["Zn", "4i", 0, 0, 0.1655], ["Zn", "4j", 0.5, 0, 0.3212], ["As", "2c", 0.5, 0.5, 0]]}}, "notes_on_the_results": {"notes": ["The relaxed crystal is itself among the listed phases, one from Alexandria.", "No lower state came from starting with parallel spins."]}, "run_times": {"relaxation_and_ground_state": ["The learned potential PET-MAD, first guess at the structure, which DFT may not use (12 atoms): 12 s on 4 vCPUs (AMD EPYC).", "r²SCAN single point, 5 runs (12 atoms): from 11 s (192 k-points, light settings) to 28 s (540 k-points) on 4 vCPUs (AMD EPYC), summing to 95 s.", "r²SCAN relaxation (12 atoms, 243 k-points, 5 steps): 13 s on 16 vCPUs (AMD EPYC).", "r²SCAN single point with band energies (12 atoms, 320 k-points, bands at 233 k-points): 20 s on 16 vCPUs (AMD EPYC).", "Together these used 16 vCPU-minutes."]}}